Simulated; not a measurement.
{"formula": "CaSe", "space_group": "Fm-3m", "property": "the optical frequencies, with the atoms that move in each", "method": {"name": "lattice dynamics at Γ, starting from the crystal as relaxed in r²SCAN0", "program": "our DFT code", "run_in": "r²SCAN0", "as_run": ["Our DFT code calculated the vibrations at Γ by perturbation theory in r²SCAN0, for the relaxed crystal."], "in_general": "The harmonic frequencies at the zone centre of the primitive cell are calculated in the ground state's own method and magnetic order, for a metal or an insulator. They leave out the longitudinal shift, anharmonicity and the rest of the zone, so they can't show that a crystal is stable. Against 15 or more crystals' measurements, r²SCAN's and HSE06's highest frequency was typically 2 or 3% off, more if soft. Our DFT code gives the force constants, or VASP the forces on displaced atoms, from which our own scripts take them. The scripts impose the crystal's symmetry and the acoustic sum rule, and find the modes."}, "notes": ["Our DFT code calculated the vibrations at Γ by perturbation theory in r²SCAN0, for the relaxed crystal."], "values": {"lowest_optical_vibration_at_Γ_in_cm⁻¹": 183, "highest_vibration_at_Γ_without_the_longitudinal_shift_in_cm⁻¹": 183}, "structure": {"cell": {"a": 5.935}, "sites": [["Ca", "4a", 0, 0, 0], ["Se", "4b", 0.5, 0.5, 0.5]], "relaxed_in": "r²SCAN0", "starting_structure": "a measured one from the Crystallography Open Database"}, "notes_on_the_results": {"notes": ["Optical vibrations at Γ in cm⁻¹: 183 (×3). Its kinetic energy is 66% Ca and 34% Se. In a polar crystal these are the transverse frequencies.", "Each element's frequency in cm⁻¹, if one of its atoms moved in every primitive cell, all in step, with the other atoms held, as a root mean square over sites and directions: Ca 149 and Se 106. The root mean square of all the frequencies at Γ, with the three acoustic ones as zero, is 129 cm⁻¹."]}, "run_times": {"this_calculation": ["Our DFT code, r²SCAN0 DFPT Γ-point phonons with their ground state (2 atoms, 6×6×6 k-mesh): 22 s on 16 vCPUs (Intel Xeon)."]}}